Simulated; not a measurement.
{"formula": "ErPtGa", "space_group": "Pnma", "property": "relaxed structure and formation energy", "method": {"name": "r²SCAN", "program": "our DFT code", "known_error": "On compounds of trivalent lanthanides with 4f in the core in our tests, it missed measured volumes by 1.5% and five formation enthalpies by 0.1 eV per atom on average. Its competing phases and elements may have used one too. Put on one zero, their energies agreed within 0.13 meV per atom in nine of ten, but about one magnetic run in fifty ended in another state."}, "notes": ["A learned potential took the relaxation's first steps, and DFT finished it. No distortion of lower symmetry was looked for, except any that an order of spins or orbitals brings, so the crystal may be unstable against one.", "The values with spin–orbit coupling rest on a further run, with no atom moved. All the others leave it out. In our tests on six compounds, our DFT code and VASP differed by 0.01 eV per atom on average in the coupling's effect on the formation energy. The coupling's change in the states at the Fermi level is from a coarse mesh of k-points, which in our tests left it up to 0.06 per eV per atom off.", "The hull is built from a list of measured and predicted phases of these elements, in the same method. Most of those were relaxed by a learned potential and then loosely by DFT, which in a few left the potential's cell as it was.", "The states at the Fermi level are averaged over about 0.1 eV.", "The formation energy is relative to hcp Er (taken without spin, though weak 5d moments would lower it by about 20 meV per atom), fcc Pt and α-Ga.", "Er is calculated as trivalent, with its 4f electrons held in the core, so their moment and levels are left out. Its PAW file is pslibrary's, regenerated with an added f projector that was set by agreement with VASP.", "Holding 4f in the core leaves false steps in formation energy from one lanthanide to the next. The energy above the hull mostly cancels these steps. A frozen 4f shell overstates the lanthanides' contraction. In our r²SCAN tests against measured cells, insulators' volumes were typically 2% too large with Pr or Nd and 1 to 2% too small with Dy to Tm, against 0.5% too large with Y, La or Lu.", "Its values with spin–orbit coupling are our DFT code's without it, plus the changes that VASP finds in r²SCAN, since our DFT code can't add it with our PAW files that hold 4f electrons in the core."], "caution": "Some of these results are doubtful; see the notes after them.", "values": {"formation_energy_eV_per_atom": -1.231, "energy_above_hull_meV_per_atom": 0, "band_gap_eV": 0.0, "states_at_fermi_level_per_eV_per_atom": 0.46, "unenhanced_sommerfeld_coefficient_mJ_per_K2_per_mol_of_atoms": 1.09, "density_g_per_cm3": 12.64, "volume_Å3_per_atom": 18.92, "magnetic_order_without_4f_moments": "none", "formation_energy_with_spin_orbit_eV_per_atom": -1.218, "band_gap_with_spin_orbit_eV": 0.0, "states_at_fermi_level_with_spin_orbit_per_eV_per_atom": 0.42, "dimensions_of_bonding": 3, "is_polar": false, "nearest_neighbours_Å": {"Pt–Ga": 2.58, "Er–Pt": 2.87}, "neighbours": {"Er": "5 Pt (1 at 2.87, 2 at 3.04 and 2 at 3.05 Å), 6 Ga (3 at 3.06, 1 at 3.12 and 2 at 3.20 Å) and 2 Er at 3.49 Å [1 more Pt at 3.43 Å]", "Pt": "4 Ga (3 at 2.58 and 1 at 2.72 Å) and 5 Er (1 at 2.87, 2 at 3.04 and 2 at 3.05 Å)", "Ga": "4 Pt (3 at 2.58 and 1 at 2.72 Å) and 6 Er (3 at 3.06, 1 at 3.12 and 2 at 3.20 Å)"}, "shortest_distances_of_other_pairs_Å": {"Ga–Ga": 3.43}, "lowest_mixture_of_other_formulas": [{"formula": "ErPtGa2", "space_group": "Cmcm", "share_of_atoms": 0.667, "formation_energy_eV_per_atom": -1.024, "structure_is_by_analogy": true}, {"formula": "ErPt", "space_group": "Pnma", "share_of_atoms": 0.333, "formation_energy_eV_per_atom": -1.438, "structure_is_from": "the Materials Project"}], "energy_above_that_mixture_meV_per_atom": -70}, "structure": {"cell": {"a": 6.809, "b": 4.388, "c": 7.596}, "sites": [["Er", "4c", 0.0141, 0.25, 0.1995], ["Pt", "4c", 0.2754, 0.25, 0.9027], ["Ga", "4c", 0.1737, 0.25, 0.5758]], "relaxed_in": "r²SCAN", "before_relaxation": {"source": "a calculated one from the Materials Project", "space_group": "Pnma", "cell": {"a": 6.84, "b": 4.387, "c": 7.58}, "sites": [["Er", "4c", 0.0135, 0.25, 0.1995], ["Pt", "4c", 0.2767, 0.25, 0.9032], ["Ga", "4c", 0.1741, 0.25, 0.5762]]}}, "measured": ["The measured magnetic order is antiferromagnetic, in a sine-modulated pattern, at 1.5 K, by neutron diffraction (Penc et al., Physica B, 2000). The calculation holds the 4f electrons of Er in the core, and so leaves out their moments.", "The measured Néel temperature is 3.2 K, by magnetic susceptibility (Penc et al., Physica B, 2000). The calculation holds the 4f electrons of Er in the core, and so leaves out their moments.", "A real order can be non-collinear, or repeat over a longer distance than any of the few arrangements that are calculated."], "notes_on_the_results": {"notes": ["Learned potentials relaxed some other structures of this formula and put them higher, and DFT didn't calculate them, so one may still be lower. The nearest is in space group P-62m, and is estimated to lie about 30 meV per atom higher.", "The relaxed crystal is itself among the listed phases, one from the Materials Project, and the Materials Project or the COD lists a sample in its space group.", "No lower state came from starting with parallel or opposed spins."]}, "run_times": {"relaxation_and_ground_state": ["The learned potential PET-OMat, first guess at the structure, which DFT may not use (12 atoms): 7 s on 4 vCPUs (AMD EPYC).", "Our DFT code, r²SCAN single point, 7 runs (12 atoms): from 15 s (144 k-points, light settings) to 42 s (144 k-points, spin-polarised, light settings) on 4 vCPUs (AMD EPYC), summing to 3.0 min.", "Our DFT code, r²SCAN single point, 4 runs: from 10 s (12 atoms, 144 k-points, spin-polarised, light settings) to 22 s (24 atoms, 72 k-points, spin-polarised, light settings) on 16 vCPUs (AMD EPYC), summing to 65 s.", "Our DFT code, r²SCAN relaxation, 2 runs (12 atoms): 18 s (168 k-points, 7 steps) and 24 s (400 k-points, 5 steps) on 16 vCPUs (AMD EPYC).", "Our DFT code, r²SCAN single point with band energies (12 atoms, 210 k-points, bands at 198 k-points): 14 s on 16 vCPUs (AMD EPYC)."]}}